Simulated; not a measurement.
{"formula": "Sc6BiSb2Te3", "space_group": "C2/m", "property": "optical response and colour of a metal", "method": {"name": "r²SCAN+rVV10", "program": "dft", "known_error": "In our tests on 21 metals, its reflectance near 633 nm missed the measured one by 4 percentage points in the median, but by 19 to 28 in copper, TiN and AuAl₂, and in an earlier test by 38 in VN."}, "notes": ["The spectrum is that of independent particles, without local fields or spin–orbit coupling. The free electrons' damping isn't calculated, but taken as 0.1 eV. The transitions between bands are smeared by 0.1 eV, and their lifetimes, which would smooth peaks and dips, are left out.", "A reflectance is a flat surface's at normal incidence, and the colour is that of its mirror reflection in daylight. They and ε are means over polarisations. The film is free-standing and has that mean ε, and the sunlight is AM1.5G. The sphere is far smaller than the wavelength, and a value for a range is a mean over photon energy.", "The lowest plasmon is taken as the first energy at which ε₁ rises through zero with an ε₂ under 2, or under 5 if that zero is sharp. The strongest peak of energy loss can lie far higher. Over 8 eV ε₁ often grazes zero, so the plasmon can be many eV wide, and another zero could have counted. Its energy hasn't been tested against measurement."], "structure": {"cell": {"a": 18.155, "b": 4.157, "c": 8.327, "beta": 103.29}, "sites": [["Sc", "4i", 0.1676, 0, 0.094], ["Sc", "4i", 0.1699, 0, 0.577], ["Sc", "4i", 0.496, 0, 0.7483], ["Bi", "2a", 0, 0, 0], ["Sb", "4i", 0.333, 0, 0.666], ["Te", "2c", 0, 0, 0.5], ["Te", "4i", 0.3348, 0, 0.1663]], "relaxed_in": "r²SCAN+rVV10", "starting_structure": "a calculated one from the Alexandria database"}, "values": {"unscreened_plasma_energy_of_free_electrons_eV": 3.72, "least_unscreened_plasma_energy_over_polarisations_eV": 3.35, "polarisation_of_plasmon_and_onset": "in the direction in which the crystal conducts best", "lowest_plasmon_eV": 16.08, "interband_onset_eV": null, "reflectance_percent": {"450 nm": 36, "550 nm": 36, "633 nm": 34, "650 nm": 34}, "permittivity_at_633_nm": {"ε1": 7.0, "ε2": 8.8}, "interband_ε2": {"0.5 eV": 8.3, "0.75 eV": 4.2, "1 eV": 5.1, "1.25 eV": 7.1, "1.5 eV": 7.9, "2 eV": 8.7, "3 eV": 10, "5 eV": 7.8}, "colour_CIELAB": {"L*": 66, "a*": -1, "b*": -1, "C*": 1}, "sunlight_absorbed_by_an_opaque_piece_percent": 60, "daylight_through_a_10_nm_film_percent": 41, "width_of_hyperbolic_range_eV": 0.0, "absorption_of_a_small_sphere_in_water_um2_per_um3": {"400 to 700 nm": 13, "700 to 1350 nm": 11}, "mean_interband_ε2_from_800_to_2500_nm": 6.0}, "ground_state": {"method": "r²SCAN+rVV10", "program": "dft", "energy_above_hull_meV_per_atom": 36, "magnetic_order": "none"}, "notes_on_the_results": {"notes": ["The free electrons' plasma energy is 3.72 eV (4.0 at 6° from a, 3.8 along b and 3.4 nearly perpendicular to the ab plane). The plasmon is given for light polarised in the direction in which the crystal conducts best. That polarisation's ε₁ first rises through zero at 1.05 eV, but with an ε₂ of 6.8 that is too damped to count as a plasmon. The lowest zero that is sharp, or has little loss, is the plasmon at 16.08 eV.", "Up to 8 eV, the mean ε₂ of the transitions between bands has a local peak of 12 at 4.0 eV. For light polarised in the direction in which the crystal conducts best, the ε₂ of the transitions between bands is already over 1 at 0.3 eV, the lowest energy that is looked at, so no onset is given. A clear window, in which it stays under 1 just above the plasmon, is looked for only where the plasmon lies under 5 eV.", "Between 0.5 and 5 eV, a small sphere of it in water absorbs with its most prominent peak at 0.97 eV, where its cross-section for each volume is 16 μm² per μm³ and ε is −3.7 + 6.0i for the polarisation that absorbs most. By 5 eV that cross-section has risen further, to 59. The sphere's plasmon needs ε₁ near −3.5 and a small ε₂.", "From 4.51 eV to 5.65 eV, ε₁ is negative for one polarisation and positive for another, and that is the widest of several such stretches. But to count as hyperbolic it has to be larger in size than ε₂ in both, and no such range is 0.05 eV wide. Within that stretch it comes nearest at 4.68 eV, where ε is −0.78 + 9.5i at 50° from a and 0.70 + 8.8i at 37° from c."]}, "run_times": {"this_property": ["r²SCAN+rVV10 single point with independent-particle optics (12 atoms, 240 k-points, 120-point k-mesh for the optics, 196 bands, k·p interpolation between the k-points): 81 s on 16 vCPUs (AMD EPYC)."]}}